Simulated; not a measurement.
{"formula": "CaSnO3", "space_group": "Pnma", "property": "relaxed structure and ground state", "method": {"name": "RPBE", "program": "dft", "in_general": "The crystal is relaxed with density functional theory in a plane-wave PAW code, using RPBE, a GGA functional, with spin. DFT starts from a learned potential's guess (PET-MAD or PET-OMat) where that lies near the starting structure, and from the starting structure too where the guess goes far. A few collinear magnetic orders are tried wherever a moment survives, and the relaxation keeps the starting symmetry unless such an order lowers it. All this is at 0 K, for perfectly ordered crystals, without zero-point energy, spin–orbit coupling, a Hubbard U or long-range dispersion forces."}, "values": {"volume_Å3_per_atom": 13.18, "density_g_per_cm3": 5.21, "formation_energy_eV_per_atom": -2.04, "band_gap_eV": 2.19, "least_direct_gap_eV": 2.29, "magnetic_order": "none"}, "structure": {"cell": {"a": 5.797, "b": 8.073, "c": 5.63}, "sites": [["Ca", "4c", 0.0523, 0.25, 0.486], ["Sn", "4a", 0, 0, 0], ["O", "4c", 0.4583, 0.25, 0.6059], ["O", "8d", 0.2011, 0.5559, 0.6978]], "relaxed_in": "RPBE", "starting_structure": "a measured one from the Crystallography Open Database", "before_relaxation": {"space_group": "Pnma", "cell": {"a": 5.681, "b": 7.906, "c": 5.532}, "sites": [["Ca", "4c", 0.0509, 0.25, 0.4869], ["Sn", "4a", 0, 0, 0], ["O", "4c", 0.4615, 0.25, 0.5994], ["O", "8d", 0.2019, 0.5514, 0.6992]]}}, "measured": ["Measured at an unlisted temperature: a = 5.681 Å, b = 7.906 Å and c = 5.532 Å (Vegas et al., Acta Crystallographica B, 1986; COD 9015404). The relaxed volume is 6.0% larger. In the measured cell, the relaxed fractional coordinates put every atom within 0.04 Å of its measured place."], "notes_on_the_results": {"notes": ["Relaxed CaSnO₃: space group Pnma, 20 atoms in the primitive cell, 13.18 Å³ per atom, 5.21 g/cm³", "Neighbours: Ca has 8 O at 2.36 to 2.87 Å [1 more O at 3.38 Å]. Sn has 6 O (4 at 2.11 and 2 at 2.12 Å) [SnO₆ octahedron]. O1 has 2 Sn at 2.12 Å (145° apart) and 2 Ca at 2.36 and 2.45 Å. O2 has 2 Sn at 2.11 Å (146° apart) and 3 Ca (1 at 2.38, 1 at 2.67 and 1 at 2.87 Å). The shortest Ca–Sn distance is 3.29 Å and Ca–Ca 3.93 Å.", "Formation energy: −2.040 eV per atom, from fcc Ca (space group Fm-3m), grey Sn (space group Fd-3m) and O₂ molecules.", "Magnetism: no moments survive from a start with parallel spins.", "Band gap (RPBE): 2.19 eV, indirect, from the zone-boundary point k = (0.5, 0, 0.5) to Γ. The least direct gap is 2.29 eV, at Γ. Here k is in the reciprocal axes of the conventional cell."]}, "run_times": {"this_calculation": ["RPBE single point, 2 runs (20 atoms): 20 s (150 k-points) and 31 s (36 k-points, spin-polarised) on 4 vCPUs (Intel Xeon).", "RPBE relaxation (20 atoms, 36 k-points, 6 steps): 17 s on 4 vCPUs (Intel Xeon).", "RPBE single point with band energies (20 atoms, 36 k-points, bands at 73 k-points): 7 s on 16 vCPUs (AMD EPYC).", "RPBE single point with band energies (20 atoms, 36 k-points, bands at 15 k-points): 14 s on 4 vCPUs (Intel Xeon).", "Together these used 7.3 vCPU-minutes."]}}